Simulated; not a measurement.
{"fragment": "CHCHCHC", "formula": "C4H3", "face": "η₂-CuAl(001)", "about": "Part of a network of reactions for the thermal atomic layer deposition of CuAl on itself. The slab was cut from the crystal at rev-vdW-DF2's lattice (a = 12.064, b = 4.085, c = 6.914 Å), and is 11.3 Å thick, with its lowest 70% of atoms held and Al and Cu outermost. That cell is monoclinic, with β = 124.9°. In rev-vdW-DF2 it had the lowest surface energy of 43 endings of 6 low-index faces that aren't polar, each in its smallest cell, at chemical potentials midway between those of the film's equilibria with its two neighbouring solids. In rev-vdW-DF2's tests of this slab with Cl, CO and an adatom, a finer k-mesh than the energies' moved an energy of adsorption by up to 0.02 eV (1.6%), a wider cell (where the site was the same) by 0.01 eV (1.1%), and more held layers by 0.05 eV (3.6%), where the percentages are of those energies' mean size. The film is taken to be this form of the crystal, though it may grow in another, or be amorphous.", "method": "Plane-wave PAW DFT. rev-vdW-DF2 made the structures and vibrations, from starts that learned potentials proposed, and r²SCAN+rVV10, optB88-vdW and RPBE are single points on those structures. optB88-vdW is close kin to rev-vdW-DF2, so their agreement shows little, and RPBE has no dispersion, so it binds large fragments too weakly. A star marks what is adsorbed. Each fragment is alone in its cell on a clean face, where a film that grows is crowded and rough. Energies are electronic, with no zero-point energy unless they say so. The slab is Al60Cu55, with its lowest 80 atoms held, in a cell of 1.23 nm² by 27.5 Å, with a dipole correction. Its k-mesh is 2×2 shifted for structures and 3×3 shifted for energies, which are extrapolated from a Gaussian smearing of 0.2 eV. Each energy had a search for lower electronic states. rev-vdW-DF2's also tested for a magnet, and the other methods have spin only where it found one. Free molecules and solids were relaxed in rev-vdW-DF2 too, in cells and meshes of their own, and each method has one cutoff for them and the slab. Atoms count as bonded within 1.22 times the sum of their covalent radii plus 0.1 Å, and hollows of different stacking aren't told apart. Wavenumbers are with the slab held still, so by the reduced mass the stretch of a bond to one of its atoms is too low, by up to about half where that atom is much the lighter.", "search": "The learned potential PET-MAD relaxed 112 starts, which were made by docking it at random sites. It then tried 64 changes to the lowest. Another learned potential relaxed 144 more starts. DFT relaxed 4 of the proposed structures.", "known_errors": ["Against 9 binding energies of H, O and small molecules on Ru, Rh and Ir, derived from measurements, the mean absolute error was 0.33 eV (29% of the mean size) in rev-vdW-DF2, 0.49 (43%) in r²SCAN+rVV10, 0.33 (29%) in optB88-vdW and 0.29 (25%) in RPBE. In rev-vdW-DF2, all of them were too strong. RPBE's error is mostly that of NH₃ and two alkanes, which it binds too weakly or not at all. In rev-vdW-DF2, 7 differences between them of over 0.2 eV (0.61 on average) were 25% off, and 100% had the right sign. So rev-vdW-DF2 missed our pass mark (0.2 eV and 25%, with differences under 50% off and 85% right in sign). Trends between faces are barely tested. No measured case had a halogen, a precursor or a large ligand, or was on Mo or a compound.", "A random 75 early fragments were searched again, about three times as hard and from another seed. In rev-vdW-DF2 that found a state over 0.1 eV lower (3% of a mean formation energy) in 6 of them, by at most 0.8 eV. The larger ones among them had had about 50 to 65 starts on PET-MAD, where later ones have 112."], "first_starts_that_became_something_else_on_PET-MAD": {"CHCHCCH*": 2, "cyclo[CCHCHCH]*": 1, "cyclo[CCH(CH)CH]*": 1}, "formation_energy_eV": {"reaction": "4 CH4(g) → CHCHCHC* + 6.5 H2(g)", "rev-vdW-DF2": 5.22, "r²SCAN+rVV10": 5.84, "optB88-vdW": 5.02, "RPBE": 6.23, "range": "1.21 eV, 22% of their mean size (0.82 eV without RPBE)", "signs": "agree"}, "in_rev-vdW-DF2": {"bonded": "C to 2 Al and 2 Cu; C to 1 Al", "bonds_to_the_slab_Å": {"C1–Al(s)": [1.95, 2.07], "C1–Cu(s)": [2.17, 2.17], "C6–Al(s)": [1.96]}, "own_bonds_Å": {"C1–C2": 1.41, "C2–H3": 1.1, "C2–C4": 1.44, "C4–H5": 1.1, "C4–C6": 1.37, "C6–H7": 1.09}, "bader_charge_e": -2.21, "bader_charges_e": {"C1": -1.45, "C2": -0.03, "H3": 0.01, "C4": -0.05, "H5": 0.01, "C6": -0.7, "H7": 0.01}, "work_function_eV": {"clean": 4.09, "with_it": 4.12}, "d_band_centre_of_the_bonded_atoms_when_clean_eV": -3.45, "largest_move_of_a_slab_atom_Å": 0.64, "poses_and_their_eV_above_it_on_the_structures_mesh": [["C to 2 Al and 2 Cu; C to 1 Al", 0.0], ["C to 2 Al and 2 Cu; C to 1 Al", 0.03], ["C to 2 Al and 2 Cu; C to 2 Al", 0.05], ["C to 2 Al and 2 Cu; C to 1 Al (×2)", 0.12]], "structure_Å": "C1 0.00 0.00 0.99; C2 0.07 0.13 2.40; H3 -0.38 -0.62 3.06; C4 0.72 1.25 3.03; H5 0.73 1.28 4.13; C6 1.30 2.22 2.25; H7 1.81 3.07 2.72; Al(s) -0.83 -1.42 -0.06; Cu(s) -1.61 1.04 -0.02; Cu(s) 1.69 -0.91 -0.02; Al(s) 1.01 1.70 0.38"}, "run_times": ["a search for a fragment's poses with the learned potential PET-MAD (122 atoms): 947 s on 16 vCPUs (Intel Xeon).", "relaxations with a learned potential, and not DFT (122 atoms): 30 s on one shared H100.", "rev-vdW-DF2 relaxation of a slab, 5 runs (115 to 122 atoms): 91 to 195 s each on 16 vCPUs (AMD EPYC, Intel Xeon).", "rev-vdW-DF2 single point on a slab, with a search for lower electronic states, 4 runs (115 to 122 atoms): 61 to 1,339 s each on 16 vCPUs (Intel Xeon).", "r²SCAN+rVV10 single point on a slab, with a search for lower electronic states, 2 runs (115 to 122 atoms): 171 to 221 s each on 16 vCPUs (AMD EPYC).", "optB88-vdW single point on a slab, with a search for lower electronic states, 2 runs (115 to 122 atoms): 91 to 266 s each on 16 vCPUs (Intel Xeon).", "RPBE single point on a slab, with a search for lower electronic states, 2 runs (115 to 122 atoms): 43 to 92 s each on 16 vCPUs (AMD EPYC, Intel Xeon).", "rev-vdW-DF2 force constants of an adsorbate by finite differences in the DFT code, 2 runs (122 atoms): 464 to 757 s each on 16 vCPUs (AMD EPYC, Intel Xeon)."]}